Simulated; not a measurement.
{"formula": "KAg2MoCl8", "space_group": "P-1", "property": "electric field gradients and quadrupole couplings", "method": {"name": "r²SCAN+U+rVV10 (U = 2.7 eV on Mo)", "program": "dft", "known_error": "In our tests on 74 crystals, none a known magnet or with a U, 83 quadrupole couplings lay typically 10% from the measured ones, but small ones can be far off, and in four salts with nearly degenerate d orbitals Fe's Mössbauer splittings were mostly 1.6 to 3 times too large."}, "notes": ["The gradients are for atoms at rest. Vzz is the tensor's principal value of largest size. A coupling is the size of eQVzz/h, for the isotope's tabulated quadrupole moment Q (Stone, IAEA, INDC(NDS)-0833, 2021). A site's number counts its element's sites in the structure's order.", "The gradients are those of the magnetic state, whose order, uneven filling of the orbitals or slight distortion can give a site a gradient or an asymmetry that the structure's symmetry forbids. Where it makes a site's atoms differ, the largest is given. An NQR line leaves out the hyperfine field of that order, which would split it.", "The remaining notes are on the crystal's structure and ground state.", "r²SCAN+U+rVV10 can choose the wrong magnetic order, or give one to a crystal that really has none."], "caution": "Some of these results are doubtful; see the notes after them.", "values": {"sites": {"K": {"Vzz_1e21_V_per_m2": -1.58, "asymmetry": 0.46, "isotope": "39K", "quadrupole_coupling_size_MHz": 2.31, "highest_NQR_line_MHz": 1.19}, "Ag": {"Vzz_1e21_V_per_m2": 2.79, "asymmetry": 0.95}, "Mo": {"Vzz_1e21_V_per_m2": -10.2, "asymmetry": 0.42, "isotope": "95Mo", "quadrupole_coupling_size_MHz": 5.42, "highest_NQR_line_MHz": 1.58}, "Cl1": {"Vzz_1e21_V_per_m2": 10.6, "asymmetry": 0.37, "Vzz_axis": "towards a neighbouring Mo", "isotope": "35Cl", "quadrupole_coupling_size_MHz": 20.9, "highest_NQR_line_MHz": 10.7}, "Cl2": {"Vzz_1e21_V_per_m2": 10.1, "asymmetry": 0.65, "Vzz_axis": "towards a neighbouring Mo", "isotope": "35Cl", "quadrupole_coupling_size_MHz": 20.0, "highest_NQR_line_MHz": 10.7}, "Cl3": {"Vzz_1e21_V_per_m2": -7.54, "asymmetry": 0.97, "isotope": "35Cl", "quadrupole_coupling_size_MHz": 14.9, "highest_NQR_line_MHz": 8.55}, "Cl4": {"Vzz_1e21_V_per_m2": -11.9, "asymmetry": 0.67, "Vzz_axis": "at 89° to its shortest bond (to Ag)", "isotope": "35Cl", "quadrupole_coupling_size_MHz": 23.5, "highest_NQR_line_MHz": 12.6}}}, "structure": {"cell": {"a": 6.475, "b": 6.058, "c": 8.666, "alpha": 119.14, "beta": 90.04, "gamma": 96.16}, "sites": [["K", "1a", 0, 0, 0], ["Ag", "2i", 0.4914, 0.7534, 0.2371], ["Mo", "1b", 0, 0, 0.5], ["Cl", "2i", 0.0334, 0.6499, 0.2143], ["Cl", "2i", 0.1654, 0.7975, 0.6304], ["Cl", "2i", 0.3386, 0.1958, 0.4715], ["Cl", "2i", 0.5003, 0.2784, 0.0655]], "relaxed_in": "r²SCAN+U+rVV10 (U = 2.7 eV on Mo)", "starting_structure": "a calculated one from the Alexandria database"}, "ground_state": {"method": "r²SCAN+U+rVV10", "program": "dft", "energy_above_hull_meV_per_atom": 55, "magnetic_order": "ferromagnetic", "kind_of_order_is_decided_in_this_method": false}, "notes_on_the_results": {"notes": ["By Löwdin's projections, Cl1's p orbital along the axis of Vzz holds 1.69 electrons, and the two across it 1.88 each on average; Cl2's p orbital along the axis of Vzz holds 1.69 electrons, and the two across it 1.87 each on average; Cl4's p orbital along the axis of Vzz holds 1.96 electrons, and the two across it 1.76 each on average. These counts move charge from anions to cations, so they compare only between sites with like neighbours, and to about 0.03 electron. In our tests such counts followed large changes of a gradient, but not always those of about 10%.", "At K, Ag and Mo, a coarser mesh of k-points may change the gradient by up to a quarter, or by 0.04 × 10²¹ V/m² where it is small.", "Where the asymmetry is near 1, Vzz's sign and axis say little.", "The remaining notes are on the crystal's structure and ground state.", "The crystal's relaxation moved far from the starting structure.", "The magnetic order is undecided, since the states that were compared may fill their orbitals differently.", "The electrons with a U may settle in several states, and this is the lowest that a search found in this cell.", "The crystal comes out as a metal with its U, which suits insulators: a U favours moments, and an order of charges or orbitals that would open a gap can be missed."]}, "run_times": {"this_property": ["r²SCAN+U+rVV10 single point with electric field gradients, 2 runs (12 atoms, spin-polarised): 2.4 min (704 k-points) and 2.8 min (320 k-points) on 16 vCPUs (Intel Xeon).", "r²SCAN+U+rVV10 single point (12 atoms, 320 k-points, spin-polarised): 3.2 min on 16 vCPUs (Intel Xeon).", "Together these used 2.2 vCPU-hours."]}}